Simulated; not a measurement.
{"material": "amorphous Nb₀.₈Tb₀.₂O₂.₃ on GaN", "family": "amorphous insulators on GaN and silicon carbide", "design": {"channel": "GaN", "host": "Nb", "guest": "Tb", "share": 0.2, "nitrogen": 0}, "what": "one periodic stack of amorphous Nb₀.₈Tb₀.₂O₂.₃ and GaN(0001), with two interfaces", "formula": "Ga120Nb24Tb6H18N120O78", "method": "Quenched from the melt with the learned potential PET-MAD, and partly relaxed in r²SCAN (our DFT code) with the channel's inner planes held. The barriers use this stack's line-up, HSE06 edges for the channel, and dielectric-dependent PBE0 edges for the vibrating glass. The channel is two mirrored halves, whose backs are capped with hydrogen and face each other across a gap.", "check_against_measurements": {"summary": "Barriers for holes were compared with 18 photoemission values from three groups, mostly of simple oxides on GaN. A change of insulator within one group's values was 0.63 eV off, against 1.03 eV for predicting no change, but among the metal oxides alone it was hardly better than predicting no change. Barriers for electrons failed the same check (1.6 eV off, no better than no change), and oxynitrides, the interface's own dipole and the other properties are unchecked.", "properties": {"barrier for holes": {"bar": "missed, with an error in a change of 0.63 eV, where 0.5 was allowed and predicting no change gives 1.03", "least_change_taken_as_resolved": "0.65 eV"}}, "failed": {"barrier for electrons": "an error in a change of 1.63 eV, against a bar of 0.50 and 1.60 for predicting no change"}}, "known_limit": "Against 12 measured cases on GaN and SiC, ten of this method's conduction edges were within about 0.8 eV, as often high as low. MgO's was about 3 eV too low, and that of an oxide of Al and Ti 1.5 eV too high. So a change in the barrier for electrons between insulators was no better than predicting none. Where our DFT code holds a lanthanide's 4f shell in the core, it uses pslibrary's PAW files with an added f projector. That projector was set by agreement with VASP, so a repeat in VASP isn't wholly independent.", "caveats": ["The learned potential treated Tb as Y. DFT has Tb with its 4f shell in the core, so the edges leave out any 4f levels.", "By our own rule, a cell is partly crystallised if its cations' strongest Bragg peak is over half a perfect crystal's. Glassy ones have 0.15 to 0.4 of it, and some lie between.", "The hybrid's gaps of these glasses can miss those of real films by about 2 eV either way. Silica's is 9.9 eV against a measured 8.9 (Afanas'ev and Stesmans, 2000), and MgO's barriers on GaN are 2.3 eV for holes and 0.1 for electrons, against a measured 1.2 and 2.8 (Supardan and colleagues, 2019)."], "quench_ps": 14.1, "partly_crystallised": false, "strongest_bragg_peak_of_the_cations": 0.25, "barriers_ev": {"electrons": 0.749, "holes": 1.268}, "r2scan_gap_at_one_k_point_ev": 2.324, "largest_force_left_ev_angstrom": 0.19, "structure_from_learned_potential": {"lattice_angstrom": [[9.567, 5.524, 0.0], [-9.567, 5.524, 0.0], [0.0, 0.0, 50.391]], "sites_fractional": [["Ga", 0.9986, 0.5044, 0.5535], ["Ga", 0.1656, 0.8377, 0.5555], ["Ga", 0.9926, 0.9971, 0.5573], ["Ga", 0.1672, 0.3382, 0.5559], ["Ga", 0.328, 0.6713, 0.557], ["Ga", 0.3354, 0.1738, 0.5583], ["Ga", 0.5006, 0.5057, 0.5565], ["Ga", 0.6641, 0.8353, 0.5557], ["Ga", 0.502, 0.0012, 0.5568], ["Ga", 0.6698, 0.3426, 0.5588], ["Ga", 0.8358, 0.6711, 0.5553], ["Ga", 0.8367, 0.174, 0.5576], ["N", 0.1647, 0.6716, 0.5427], ["N", 0.3373, 0.0072, 0.5449], ["N", 0.164, 0.1662, 0.5453], ["N", 0.3332, 0.5069, 0.544], ["N", 0.4973, 0.8342, 0.5437], ["N", 0.5009, 0.3373, 0.5446], ["N", 0.6673, 0.6703, 0.5438], ["N", 0.831, 0.005, 0.5443], ["N", 0.6683, 0.1725, 0.5456], ["N", 0.8299, 0.5026, 0.5427], ["N", 0.0005, 0.8378, 0.5429], ["N", 0.001, 0.3366, 0.5436], ["Ga", 0.167, 0.6676, 0.5046], ["Ga", 0.3344, 0.0016, 0.5057], ["Ga", 0.1665, 0.166, 0.5059], ["Ga", 0.3336, 0.5014, 0.5054], ["Ga", 0.4993, 0.8332, 0.5052], ["Ga", 0.5004, 0.3335, 0.5058], ["Ga", 0.6665, 0.6668, 0.5051], ["Ga", 0.8334, 0.0009, 0.5055], ["Ga", 0.6672, 0.168, 0.5061], ["Ga", 0.8318, 0.4998, 0.5047], ["Ga", 0.0001, 0.8339, 0.5048], ["Ga", 0.0, 0.3331, 0.505], ["N", 0.0, 0.5, 0.4926], ["N", 0.1667, 0.8333, 0.4926], ["N", 0.0, 0.0, 0.4926], ["N", 0.1667, 0.3333, 0.4926], ["N", 0.3333, 0.6667, 0.4926], ["N", 0.3333, 0.1667, 0.4926], ["N", 0.5, 0.5, 0.4926], ["N", 0.6667, 0.8333, 0.4926], ["N", 0.5, 0.0, 0.4926], ["N", 0.6667, 0.3333, 0.4926], ["N", 0.8333, 0.6667, 0.4926], ["N", 0.8333, 0.1667, 0.4926], ["Ga", 0.0, 0.5, 0.4537], ["Ga", 0.1667, 0.8333, 0.4537], ["Ga", 0.0, 0.0, 0.4537], ["Ga", 0.1667, 0.3333, 0.4537], ["Ga", 0.3333, 0.6667, 0.4537], ["Ga", 0.3333, 0.1667, 0.4537], ["Ga", 0.5, 0.5, 0.4537], ["Ga", 0.6667, 0.8333, 0.4537], ["Ga", 0.5, 0.0, 0.4537], ["Ga", 0.6667, 0.3333, 0.4537], ["Ga", 0.8333, 0.6667, 0.4537], ["Ga", 0.8333, 0.1667, 0.4537], ["N", 0.1667, 0.6667, 0.441], ["N", 0.3333, 1.0, 0.441], ["N", 0.1667, 0.1667, 0.441], ["N", 0.3333, 0.5, 0.441], ["N", 0.5, 0.8333, 0.441], ["N", 0.5, 0.3333, 0.441], ["N", 0.6667, 0.6667, 0.441], ["N", 0.8333, 1.0, 0.441], ["N", 0.6667, 0.1667, 0.441], ["N", 0.8333, 0.5, 0.441], ["N", 0.0, 0.8333, 0.441], ["N", 1.0, 0.3333, 0.441], ["Ga", 0.1667, 0.6667, 0.4022], ["Ga", 0.3333, 1.0, 0.4022], ["Ga", 0.1667, 0.1667, 0.4022], ["Ga", 0.3333, 0.5, 0.4022], ["Ga", 0.5, 0.8333, 0.4022], ["Ga", 0.5, 0.3333, 0.4022], ["Ga", 0.6667, 0.6667, 0.4022], ["Ga", 0.8333, 1.0, 0.4022], ["Ga", 0.6667, 0.1667, 0.4022], ["Ga", 0.8333, 0.5, 0.4022], ["Ga", 0.0, 0.8333, 0.4022], ["Ga", 1.0, 0.3333, 0.4022], ["N", 0.0, 0.5, 0.3895], ["N", 0.1667, 0.8333, 0.3895], ["N", 0.0, 0.0, 0.3895], ["N", 0.1667, 0.3333, 0.3895], ["N", 0.3333, 0.6667, 0.3895], ["N", 0.3333, 0.1667, 0.3895], ["N", 0.5, 0.5, 0.3895], ["N", 0.6667, 0.8333, 0.3895], ["N", 0.5, 0.0, 0.3895], ["N", 0.6667, 0.3333, 0.3895], ["N", 0.8333, 0.6667, 0.3895], ["N", 0.8333, 0.1667, 0.3895], ["Ga", 0.0, 0.5, 0.3506], ["Ga", 0.1667, 0.8333, 0.3506], ["Ga", 0.0, 0.0, 0.3506], ["Ga", 0.1667, 0.3333, 0.3506], ["Ga", 0.3333, 0.6667, 0.3506], ["Ga", 0.3333, 0.1667, 0.3506], ["Ga", 0.5, 0.5, 0.3506], ["Ga", 0.6667, 0.8333, 0.3506], ["Ga", 0.5, 0.0, 0.3506], ["Ga", 0.6667, 0.3333, 0.3506], ["Ga", 0.8333, 0.6667, 0.3506], ["Ga", 0.8333, 0.1667, 0.3506], ["N", 0.1667, 0.6667, 0.3379], ["N", 0.3333, 1.0, 0.3379], ["N", 0.1667, 0.1667, 0.3379], ["N", 0.3333, 0.5, 0.3379], ["N", 0.5, 0.8333, 0.3379], ["N", 0.5, 0.3333, 0.3379], ["N", 0.6667, 0.6667, 0.3379], ["N", 0.8333, 1.0, 0.3379], ["N", 0.6667, 0.1667, 0.3379], ["N", 0.8333, 0.5, 0.3379], ["N", 0.0, 0.8333, 0.3379], ["N", 1.0, 0.3333, 0.3379], ["H", 0.3333, 1.0, 0.3177], ["H", 0.1667, 0.1667, 0.3177], ["H", 0.3333, 0.5, 0.3177], ["H", 0.5, 0.8333, 0.3177], ["H", 0.6667, 0.6667, 0.3177], ["H", 0.6667, 0.1667, 0.3177], ["H", 0.8333, 0.5, 0.3177], ["H", 0.0, 0.8333, 0.3177], ["H", 1.0, 0.3333, 0.3177], ["Ga", 0.9957, 0.4948, 0.9985], ["Ga", 0.1663, 0.8295, 0.0024], ["Ga", 0.0042, 0.0004, 0.9995], ["Ga", 0.1575, 0.3295, 0.9984], ["Ga", 0.3309, 0.6694, 0.9988], ["Ga", 0.331, 0.1646, 0.0013], ["Ga", 0.4954, 0.5008, 0.0013], ["Ga", 0.6664, 0.8351, 0.9994], ["Ga", 0.4979, 0.0012, 0.001], ["Ga", 0.6611, 0.3351, 0.9996], ["Ga", 0.84, 0.6695, 0.9974], ["Ga", 0.8296, 0.1675, 0.0026], ["N", 0.1612, 0.659, 0.0129], ["N", 0.3319, 0.9995, 0.0138], ["N", 0.1656, 0.1683, 0.0125], ["N", 0.3263, 0.4996, 0.0116], ["N", 0.5002, 0.8333, 0.0128], ["N", 0.4964, 0.3345, 0.0137], ["N", 0.6695, 0.6682, 0.0106], ["N", 0.8356, 0.9999, 0.0121], ["N", 0.6618, 0.1696, 0.0134], ["N", 0.8316, 0.5006, 0.0115], ["N", 0.999, 0.8326, 0.0132], ["N", 0.9962, 0.333, 0.0137], ["Ga", 0.1658, 0.6645, 0.0514], ["Ga", 0.3335, 0.0002, 0.0521], ["Ga", 0.1664, 0.1673, 0.0512], ["Ga", 0.3315, 0.4998, 0.0509], ["Ga", 0.4999, 0.8329, 0.0514], ["Ga", 0.5, 0.3334, 0.0518], ["Ga", 0.6681, 0.6672, 0.0507], ["Ga", 0.8341, 0.9996, 0.0513], ["Ga", 0.6657, 0.1675, 0.0518], ["Ga", 0.8337, 0.5004, 0.0506], ["Ga", 0.9993, 0.8329, 0.0515], ["Ga", 0.0003, 0.3343, 0.0517], ["N", 0.0, 0.5, 0.0642], ["N", 0.1667, 0.8333, 0.0642], ["N", 0.0, 0.0, 0.0642], ["N", 0.1667, 0.3333, 0.0642], ["N", 0.3333, 0.6667, 0.0642], ["N", 0.3333, 0.1667, 0.0642], ["N", 0.5, 0.5, 0.0642], ["N", 0.6667, 0.8333, 0.0642], ["N", 0.5, 0.0, 0.0642], ["N", 0.6667, 0.3333, 0.0642], ["N", 0.8333, 0.6667, 0.0642], ["N", 0.8333, 0.1667, 0.0642], ["Ga", 0.0, 0.5, 0.1031], ["Ga", 0.1667, 0.8333, 0.1031], ["Ga", 0.0, 0.0, 0.1031], ["Ga", 0.1667, 0.3333, 0.1031], ["Ga", 0.3333, 0.6667, 0.1031], ["Ga", 0.3333, 0.1667, 0.1031], ["Ga", 0.5, 0.5, 0.1031], ["Ga", 0.6667, 0.8333, 0.1031], ["Ga", 0.5, 0.0, 0.1031], ["Ga", 0.6667, 0.3333, 0.1031], ["Ga", 0.8333, 0.6667, 0.1031], ["Ga", 0.8333, 0.1667, 0.1031], ["N", 0.1667, 0.6667, 0.1158], ["N", 0.3333, 1.0, 0.1158], ["N", 0.1667, 0.1667, 0.1158], ["N", 0.3333, 0.5, 0.1158], ["N", 0.5, 0.8333, 0.1158], ["N", 0.5, 0.3333, 0.1158], ["N", 0.6667, 0.6667, 0.1158], ["N", 0.8333, 1.0, 0.1158], ["N", 0.6667, 0.1667, 0.1158], ["N", 0.8333, 0.5, 0.1158], ["N", 0.0, 0.8333, 0.1158], ["N", 1.0, 0.3333, 0.1158], ["Ga", 0.1667, 0.6667, 0.1546], ["Ga", 0.3333, 1.0, 0.1546], ["Ga", 0.1667, 0.1667, 0.1546], ["Ga", 0.3333, 0.5, 0.1546], ["Ga", 0.5, 0.8333, 0.1546], ["Ga", 0.5, 0.3333, 0.1546], ["Ga", 0.6667, 0.6667, 0.1546], ["Ga", 0.8333, 1.0, 0.1546], ["Ga", 0.6667, 0.1667, 0.1546], ["Ga", 0.8333, 0.5, 0.1546], ["Ga", 0.0, 0.8333, 0.1546], ["Ga", 1.0, 0.3333, 0.1546], ["N", 0.0, 0.5, 0.1673], ["N", 0.1667, 0.8333, 0.1673], ["N", 0.0, 0.0, 0.1673], ["N", 0.1667, 0.3333, 0.1673], ["N", 0.3333, 0.6667, 0.1673], ["N", 0.3333, 0.1667, 0.1673], ["N", 0.5, 0.5, 0.1673], ["N", 0.6667, 0.8333, 0.1673], ["N", 0.5, 0.0, 0.1673], ["N", 0.6667, 0.3333, 0.1673], ["N", 0.8333, 0.6667, 0.1673], ["N", 0.8333, 0.1667, 0.1673], ["Ga", 0.0, 0.5, 0.2062], ["Ga", 0.1667, 0.8333, 0.2062], ["Ga", 0.0, 0.0, 0.2062], ["Ga", 0.1667, 0.3333, 0.2062], ["Ga", 0.3333, 0.6667, 0.2062], ["Ga", 0.3333, 0.1667, 0.2062], ["Ga", 0.5, 0.5, 0.2062], ["Ga", 0.6667, 0.8333, 0.2062], ["Ga", 0.5, 0.0, 0.2062], ["Ga", 0.6667, 0.3333, 0.2062], ["Ga", 0.8333, 0.6667, 0.2062], ["Ga", 0.8333, 0.1667, 0.2062], ["N", 0.1667, 0.6667, 0.2189], ["N", 0.3333, 1.0, 0.2189], ["N", 0.1667, 0.1667, 0.2189], ["N", 0.3333, 0.5, 0.2189], ["N", 0.5, 0.8333, 0.2189], ["N", 0.5, 0.3333, 0.2189], ["N", 0.6667, 0.6667, 0.2189], ["N", 0.8333, 1.0, 0.2189], ["N", 0.6667, 0.1667, 0.2189], ["N", 0.8333, 0.5, 0.2189], ["N", 0.0, 0.8333, 0.2189], ["N", 1.0, 0.3333, 0.2189], ["H", 0.3333, 1.0, 0.2391], ["H", 0.1667, 0.1667, 0.2391], ["H", 0.3333, 0.5, 0.2391], ["H", 0.5, 0.8333, 0.2391], ["H", 0.6667, 0.6667, 0.2391], ["H", 0.6667, 0.1667, 0.2391], ["H", 0.8333, 0.5, 0.2391], ["H", 0.0, 0.8333, 0.2391], ["H", 1.0, 0.3333, 0.2391], ["O", 0.4193, 0.8027, 0.6377], ["O", 0.6381, 0.3639, 0.9637], ["O", 0.5181, 0.9886, 0.5939], ["Nb", 0.8761, 0.5243, 0.6167], ["O", 0.8362, 0.8066, 0.8567], ["O", 0.0481, 0.1283, 0.8626], ["O", 0.8831, 0.6534, 0.7524], ["O", 0.2442, 0.2597, 0.8124], ["O", 0.6532, 0.8255, 0.5924], ["O", 0.1726, 0.8612, 0.5917], ["O", 0.1401, 0.6591, 0.8066], ["Nb", 0.8427, 0.1891, 0.6307], ["O", 0.3147, 0.9771, 0.6328], ["O", 0.8945, 0.665, 0.8034], ["Tb", 0.1464, 0.0567, 0.788], ["O", 0.1172, 0.3858, 0.8363], ["Nb", 0.8159, 0.5514, 0.7175], ["Nb", 0.9178, 0.8239, 0.8231], ["O", 0.7944, 0.3895, 0.7227], ["O", 0.0686, 0.6617, 0.6316], ["O", 0.9728, 0.5073, 0.5891], ["O", 0.2953, 0.6979, 0.592], ["Nb", 0.3318, 0.3771, 0.6147], ["O", 0.3311, 0.3183, 0.9182], ["Tb", 0.7155, 0.6803, 0.7741], ["Nb", 0.4399, 0.3996, 0.887], ["O", 0.1537, 0.8718, 0.771], ["O", 0.0071, 0.651, 0.7031], ["O", 0.4164, 0.6819, 0.8378], ["Nb", 0.3433, 0.851, 0.9411], ["O", 0.9637, 0.4555, 0.9617], ["O", 0.502, 0.0008, 0.9642], ["Nb", 0.1815, 0.35, 0.6683], ["O", 0.3133, 0.7396, 0.7109], ["O", 0.504, 0.3807, 0.6415], ["Tb", 0.8791, 0.9724, 0.887], ["O", 0.0963, 0.5902, 0.7519], ["O", 0.3415, 0.4993, 0.7424], ["Nb", 0.1438, 0.6042, 0.7142], ["O", 0.526, 0.9334, 0.9201], ["Nb", 0.5842, 0.9042, 0.6199], ["O", 0.6302, 0.5398, 0.7326], ["Tb", 0.5195, 0.1985, 0.6222], ["O", 0.2254, 0.9115, 0.9233], ["O", 0.9176, 0.9195, 0.7914], ["O", 0.7971, 0.1658, 0.9666], ["Nb", 0.2482, 0.789, 0.6184], ["O", 0.6163, 0.7623, 0.745], ["O", 0.867, 0.1994, 0.5945], ["O", 0.3443, 0.1965, 0.596], ["O", 0.9997, 0.6248, 0.9108], ["O", 0.1843, 0.8277, 0.9667], ["Nb", 0.2229, 0.5786, 0.8276], ["O", 0.2944, 0.7104, 0.9121], ["O", 0.7171, 0.5383, 0.6841], ["Nb", 0.047, 0.6892, 0.7767], ["O", 0.264, 0.5104, 0.7953], ["O", 0.9872, 0.2404, 0.6545], ["O", 0.0825, 0.4054, 0.9111], ["O", 0.4814, 0.497, 0.5927], ["Nb", 0.9568, 0.3024, 0.9403], ["Nb", 0.8144, 0.7998, 0.6178], ["Nb", 0.5117, 0.6089, 0.7249], ["O", 0.206, 0.2214, 0.6386], ["O", 0.2436, 0.2302, 0.7614], ["O", 0.8082, 0.3047, 0.9222], ["O", 0.6358, 0.723, 0.6387], ["O", 0.6661, 0.8904, 0.8683], ["O", 0.6724, 0.8639, 0.9624], ["O", 0.1033, 0.9415, 0.8266], ["Nb", 0.4601, 0.3405, 0.9463], ["O", 0.0924, 0.2982, 0.9638], ["Nb", 0.6775, 0.0068, 0.9431], ["O", 0.9606, 0.9585, 0.5932], ["Nb", 0.1998, 0.2776, 0.8486], ["O", 0.9548, 0.8743, 0.6409], ["O", 0.8457, 0.0831, 0.922], ["Nb", 0.6057, 0.5571, 0.6584], ["O", 0.5162, 0.484, 0.783], ["O", 0.949, 0.8654, 0.9127], ["O", 0.5889, 0.4163, 0.9136], ["O", 0.3375, 0.7111, 0.9633], ["Nb", 0.3301, 0.4045, 0.7771], ["Nb", 0.0449, 0.8549, 0.9416], ["O", 0.5722, 0.5802, 0.8713], ["O", 0.6825, 0.3593, 0.5955], ["Nb", 0.6056, 0.7321, 0.8492], ["O", 0.8328, 0.3656, 0.6368], ["O", 0.2432, 0.2868, 0.6924], ["O", 0.3261, 0.4863, 0.6436], ["O", 0.1881, 0.3493, 0.5922], ["O", 0.8888, 0.6866, 0.9605], ["O", 0.5162, 0.6044, 0.687], ["O", 0.0383, 0.9838, 0.9637], ["O", 0.2938, 0.4318, 0.8738], ["O", 0.8447, 0.676, 0.5919], ["O", 0.3717, 0.2614, 0.862], ["Tb", 0.8038, 0.4861, 0.9341], ["Tb", 0.1472, 0.022, 0.6202], ["O", 0.6399, 0.0958, 0.6372], ["O", 0.7827, 0.9866, 0.6314], ["O", 0.1338, 0.4667, 0.69], ["O", 0.4692, 0.4869, 0.9646], ["O", 0.7759, 0.6082, 0.6357], ["Nb", 0.1287, 0.5833, 0.8976], ["O", 0.1469, 0.6119, 0.8607], ["O", 0.6828, 0.7381, 0.8153], ["O", 0.3506, 0.1775, 0.9647]]}, "structure_after_r2scan": {"lattice_angstrom": [[9.567, 5.524, 0.0], [-9.567, 5.524, 0.0], [0.0, 0.0, 50.391]], "sites_fractional": [["Ga", 0.0006, 0.502, 0.5534], ["Ga", 0.1666, 0.8341, 0.5552], ["Ga", 0.992, 0.9927, 0.5575], ["Ga", 0.1685, 0.3348, 0.5567], ["Ga", 0.3298, 0.6685, 0.5566], ["Ga", 0.3364, 0.1704, 0.5581], ["Ga", 0.5016, 0.5021, 0.557], ["Ga", 0.6642, 0.8313, 0.5558], ["Ga", 0.5031, 0.9991, 0.5566], ["Ga", 0.6716, 0.3392, 0.5589], ["Ga", 0.8369, 0.6678, 0.5554], ["Ga", 0.8378, 0.1701, 0.5578], ["N", 0.1666, 0.669, 0.5425], ["N", 0.3378, 0.0042, 0.5448], ["N", 0.1643, 0.1629, 0.5456], ["N", 0.3344, 0.5034, 0.5443], ["N", 0.4988, 0.8325, 0.5436], ["N", 0.5025, 0.3348, 0.5448], ["N", 0.6679, 0.6669, 0.5439], ["N", 0.8309, 0.001, 0.5444], ["N", 0.6701, 0.1699, 0.5455], ["N", 0.8314, 0.4998, 0.5428], ["N", 0.0013, 0.8346, 0.5429], ["N", 0.0026, 0.3334, 0.5438], ["Ga", 0.1671, 0.6674, 0.5045], ["Ga", 0.3345, 0.0013, 0.5057], ["Ga", 0.1664, 0.1656, 0.5061], ["Ga", 0.3336, 0.5008, 0.5055], ["Ga", 0.4996, 0.8332, 0.5051], ["Ga", 0.5008, 0.3334, 0.5059], ["Ga", 0.6666, 0.6663, 0.5052], ["Ga", 0.8333, 0.0005, 0.5055], ["Ga", 0.6675, 0.1678, 0.5061], ["Ga", 0.8319, 0.4996, 0.5048], ["Ga", 0.0001, 0.8336, 0.5048], ["Ga", 0.0003, 0.3326, 0.5051], ["N", 0.0, 0.5, 0.4926], ["N", 0.1667, 0.8333, 0.4926], ["N", 0.0, 0.0, 0.4926], ["N", 0.1667, 0.3333, 0.4926], ["N", 0.3333, 0.6667, 0.4926], ["N", 0.3333, 0.1667, 0.4926], ["N", 0.5, 0.5, 0.4926], ["N", 0.6667, 0.8333, 0.4926], ["N", 0.5, 0.0, 0.4926], ["N", 0.6667, 0.3333, 0.4926], ["N", 0.8333, 0.6667, 0.4926], ["N", 0.8333, 0.1667, 0.4926], ["Ga", 0.0, 0.5, 0.4537], ["Ga", 0.1667, 0.8333, 0.4537], ["Ga", 0.0, 0.0, 0.4537], ["Ga", 0.1667, 0.3333, 0.4537], ["Ga", 0.3333, 0.6667, 0.4537], ["Ga", 0.3333, 0.1667, 0.4537], ["Ga", 0.5, 0.5, 0.4537], ["Ga", 0.6667, 0.8333, 0.4537], ["Ga", 0.5, 0.0, 0.4537], ["Ga", 0.6667, 0.3333, 0.4537], ["Ga", 0.8333, 0.6667, 0.4537], ["Ga", 0.8333, 0.1667, 0.4537], ["N", 0.1667, 0.6667, 0.441], ["N", 0.3333, 1.0, 0.441], ["N", 0.1667, 0.1667, 0.441], ["N", 0.3333, 0.5, 0.441], ["N", 0.5, 0.8333, 0.441], ["N", 0.5, 0.3333, 0.441], ["N", 0.6667, 0.6667, 0.441], ["N", 0.8333, 1.0, 0.441], ["N", 0.6667, 0.1667, 0.441], ["N", 0.8333, 0.5, 0.441], ["N", 0.0, 0.8333, 0.441], ["N", 1.0, 0.3333, 0.441], ["Ga", 0.1667, 0.6667, 0.4022], ["Ga", 0.3333, 1.0, 0.4022], ["Ga", 0.1667, 0.1667, 0.4022], ["Ga", 0.3333, 0.5, 0.4022], ["Ga", 0.5, 0.8333, 0.4022], ["Ga", 0.5, 0.3333, 0.4022], ["Ga", 0.6667, 0.6667, 0.4022], ["Ga", 0.8333, 1.0, 0.4022], ["Ga", 0.6667, 0.1667, 0.4022], ["Ga", 0.8333, 0.5, 0.4022], ["Ga", 0.0, 0.8333, 0.4022], ["Ga", 1.0, 0.3333, 0.4022], ["N", 0.0, 0.5, 0.3895], ["N", 0.1667, 0.8333, 0.3895], ["N", 0.0, 0.0, 0.3895], ["N", 0.1667, 0.3333, 0.3895], ["N", 0.3333, 0.6667, 0.3895], ["N", 0.3333, 0.1667, 0.3895], ["N", 0.5, 0.5, 0.3895], ["N", 0.6667, 0.8333, 0.3895], ["N", 0.5, 0.0, 0.3895], ["N", 0.6667, 0.3333, 0.3895], ["N", 0.8333, 0.6667, 0.3895], ["N", 0.8333, 0.1667, 0.3895], ["Ga", 0.0, 0.5, 0.3506], ["Ga", 0.1667, 0.8333, 0.3506], ["Ga", 0.0, 0.0, 0.3506], ["Ga", 0.1667, 0.3333, 0.3506], ["Ga", 0.3333, 0.6667, 0.3506], ["Ga", 0.3333, 0.1667, 0.3506], ["Ga", 0.5, 0.5, 0.3506], ["Ga", 0.6667, 0.8333, 0.3506], ["Ga", 0.5, 0.0, 0.3506], ["Ga", 0.6667, 0.3333, 0.3506], ["Ga", 0.8333, 0.6667, 0.3506], ["Ga", 0.8333, 0.1667, 0.3506], ["N", 0.1667, 0.6667, 0.3379], ["N", 0.3333, 1.0, 0.3379], ["N", 0.1667, 0.1667, 0.3379], ["N", 0.3333, 0.5, 0.3379], ["N", 0.5, 0.8333, 0.3379], ["N", 0.5, 0.3333, 0.3379], ["N", 0.6667, 0.6667, 0.3379], ["N", 0.8333, 1.0, 0.3379], ["N", 0.6667, 0.1667, 0.3379], ["N", 0.8333, 0.5, 0.3379], ["N", 0.0, 0.8333, 0.3379], ["N", 1.0, 0.3333, 0.3379], ["H", 0.3333, 1.0, 0.3177], ["H", 0.1667, 0.1667, 0.3177], ["H", 0.3333, 0.5, 0.3177], ["H", 0.5, 0.8333, 0.3177], ["H", 0.6667, 0.6667, 0.3177], ["H", 0.6667, 0.1667, 0.3177], ["H", 0.8333, 0.5, 0.3177], ["H", 0.0, 0.8333, 0.3177], ["H", 1.0, 0.3333, 0.3177], ["Ga", 0.9977, 0.4931, 0.9983], ["Ga", 0.1685, 0.8285, 0.0028], ["Ga", 0.0055, 1.0, 1.0], ["Ga", 0.1593, 0.3278, 0.999], ["Ga", 0.3324, 0.6683, 0.9992], ["Ga", 0.3332, 0.1653, 0.0011], ["Ga", 0.4978, 0.5007, 0.0014], ["Ga", 0.6676, 0.8337, 0.9995], ["Ga", 0.5, 0.9999, 0.0002], ["Ga", 0.6629, 0.3347, 0.9996], ["Ga", 0.8424, 0.6678, 0.9978], ["Ga", 0.8309, 0.1653, 0.0026], ["N", 0.1627, 0.6576, 0.0131], ["N", 0.3346, 0.9998, 0.0134], ["N", 0.1678, 0.1671, 0.0128], ["N", 0.3282, 0.4986, 0.0117], ["N", 0.5018, 0.8329, 0.0128], ["N", 0.4983, 0.3343, 0.0137], ["N", 0.6719, 0.6675, 0.0109], ["N", 0.8365, 0.9981, 0.0124], ["N", 0.6633, 0.1685, 0.013], ["N", 0.8339, 0.4991, 0.0116], ["N", 0.0014, 0.8321, 0.0133], ["N", 0.9973, 0.3314, 0.0137], ["Ga", 0.1657, 0.6641, 0.0515], ["Ga", 0.334, 0.0005, 0.0518], ["Ga", 0.1668, 0.1671, 0.0514], ["Ga", 0.3317, 0.4997, 0.0509], ["Ga", 0.5001, 0.8332, 0.0513], ["Ga", 0.5001, 0.3333, 0.0518], ["Ga", 0.6684, 0.6672, 0.0507], ["Ga", 0.834, 0.9994, 0.0514], ["Ga", 0.6655, 0.1673, 0.0516], ["Ga", 0.834, 0.5002, 0.0507], ["Ga", 0.9995, 0.8329, 0.0516], ["Ga", 0.0003, 0.3342, 0.0517], ["N", 0.0, 0.5, 0.0642], ["N", 0.1667, 0.8333, 0.0642], ["N", 0.0, 0.0, 0.0642], ["N", 0.1667, 0.3333, 0.0642], ["N", 0.3333, 0.6667, 0.0642], ["N", 0.3333, 0.1667, 0.0642], ["N", 0.5, 0.5, 0.0642], ["N", 0.6667, 0.8333, 0.0642], ["N", 0.5, 0.0, 0.0642], ["N", 0.6667, 0.3333, 0.0642], ["N", 0.8333, 0.6667, 0.0642], ["N", 0.8333, 0.1667, 0.0642], ["Ga", 0.0, 0.5, 0.1031], ["Ga", 0.1667, 0.8333, 0.1031], ["Ga", 0.0, 0.0, 0.1031], ["Ga", 0.1667, 0.3333, 0.1031], ["Ga", 0.3333, 0.6667, 0.1031], ["Ga", 0.3333, 0.1667, 0.1031], ["Ga", 0.5, 0.5, 0.1031], ["Ga", 0.6667, 0.8333, 0.1031], ["Ga", 0.5, 0.0, 0.1031], ["Ga", 0.6667, 0.3333, 0.1031], ["Ga", 0.8333, 0.6667, 0.1031], ["Ga", 0.8333, 0.1667, 0.1031], ["N", 0.1667, 0.6667, 0.1158], ["N", 0.3333, 1.0, 0.1158], ["N", 0.1667, 0.1667, 0.1158], ["N", 0.3333, 0.5, 0.1158], ["N", 0.5, 0.8333, 0.1158], ["N", 0.5, 0.3333, 0.1158], ["N", 0.6667, 0.6667, 0.1158], ["N", 0.8333, 1.0, 0.1158], ["N", 0.6667, 0.1667, 0.1158], ["N", 0.8333, 0.5, 0.1158], ["N", 0.0, 0.8333, 0.1158], ["N", 1.0, 0.3333, 0.1158], ["Ga", 0.1667, 0.6667, 0.1546], ["Ga", 0.3333, 1.0, 0.1546], ["Ga", 0.1667, 0.1667, 0.1546], ["Ga", 0.3333, 0.5, 0.1546], ["Ga", 0.5, 0.8333, 0.1546], ["Ga", 0.5, 0.3333, 0.1546], ["Ga", 0.6667, 0.6667, 0.1546], ["Ga", 0.8333, 1.0, 0.1546], ["Ga", 0.6667, 0.1667, 0.1546], ["Ga", 0.8333, 0.5, 0.1546], ["Ga", 0.0, 0.8333, 0.1546], ["Ga", 1.0, 0.3333, 0.1546], ["N", 0.0, 0.5, 0.1673], ["N", 0.1667, 0.8333, 0.1673], ["N", 0.0, 0.0, 0.1673], ["N", 0.1667, 0.3333, 0.1673], ["N", 0.3333, 0.6667, 0.1673], ["N", 0.3333, 0.1667, 0.1673], ["N", 0.5, 0.5, 0.1673], ["N", 0.6667, 0.8333, 0.1673], ["N", 0.5, 0.0, 0.1673], ["N", 0.6667, 0.3333, 0.1673], ["N", 0.8333, 0.6667, 0.1673], ["N", 0.8333, 0.1667, 0.1673], ["Ga", 0.0, 0.5, 0.2062], ["Ga", 0.1667, 0.8333, 0.2062], ["Ga", 0.0, 0.0, 0.2062], ["Ga", 0.1667, 0.3333, 0.2062], ["Ga", 0.3333, 0.6667, 0.2062], ["Ga", 0.3333, 0.1667, 0.2062], ["Ga", 0.5, 0.5, 0.2062], ["Ga", 0.6667, 0.8333, 0.2062], ["Ga", 0.5, 0.0, 0.2062], ["Ga", 0.6667, 0.3333, 0.2062], ["Ga", 0.8333, 0.6667, 0.2062], ["Ga", 0.8333, 0.1667, 0.2062], ["N", 0.1667, 0.6667, 0.2189], ["N", 0.3333, 1.0, 0.2189], ["N", 0.1667, 0.1667, 0.2189], ["N", 0.3333, 0.5, 0.2189], ["N", 0.5, 0.8333, 0.2189], ["N", 0.5, 0.3333, 0.2189], ["N", 0.6667, 0.6667, 0.2189], ["N", 0.8333, 1.0, 0.2189], ["N", 0.6667, 0.1667, 0.2189], ["N", 0.8333, 0.5, 0.2189], ["N", 0.0, 0.8333, 0.2189], ["N", 1.0, 0.3333, 0.2189], ["H", 0.3333, 1.0, 0.2391], ["H", 0.1667, 0.1667, 0.2391], ["H", 0.3333, 0.5, 0.2391], ["H", 0.5, 0.8333, 0.2391], ["H", 0.6667, 0.6667, 0.2391], ["H", 0.6667, 0.1667, 0.2391], ["H", 0.8333, 0.5, 0.2391], ["H", 0.0, 0.8333, 0.2391], ["H", 1.0, 0.3333, 0.2391], ["O", 0.4213, 0.7923, 0.6376], ["O", 0.6431, 0.3633, 0.9637], ["O", 0.5182, 0.9891, 0.5938], ["Nb", 0.8743, 0.5053, 0.6163], ["O", 0.857, 0.7848, 0.8564], ["O", 0.0794, 0.0942, 0.8647], ["O", 0.9035, 0.6102, 0.755], ["O", 0.2764, 0.2038, 0.8129], ["O", 0.6452, 0.8108, 0.5924], ["O", 0.1711, 0.8474, 0.5915], ["O", 0.1572, 0.5826, 0.805], ["Nb", 0.8442, 0.1718, 0.6311], ["O", 0.3127, 0.9613, 0.633], ["O", 0.9243, 0.6192, 0.8075], ["Tb", 0.1781, 0.9982, 0.7873], ["O", 0.1279, 0.3253, 0.8329], ["Nb", 0.8207, 0.5262, 0.7181], ["Nb", 0.935, 0.7822, 0.8233], ["O", 0.7725, 0.3557, 0.723], ["O", 0.071, 0.6487, 0.6318], ["O", 0.979, 0.499, 0.5889], ["O", 0.3031, 0.6913, 0.5919], ["Nb", 0.3362, 0.3664, 0.6153], ["O", 0.3482, 0.3365, 0.9171], ["Tb", 0.7363, 0.6556, 0.7721], ["Nb", 0.4604, 0.3921, 0.886], ["O", 0.1782, 0.8044, 0.773], ["O", 0.0336, 0.6144, 0.707], ["O", 0.442, 0.6607, 0.8375], ["Nb", 0.3449, 0.8418, 0.9407], ["O", 0.9694, 0.449, 0.9617], ["O", 0.5034, 0.9954, 0.9635], ["Nb", 0.181, 0.3102, 0.6687], ["O", 0.3477, 0.6462, 0.7184], ["O", 0.5074, 0.3644, 0.6419], ["Tb", 0.8912, 0.9535, 0.8868], ["O", 0.0909, 0.5125, 0.753], ["O", 0.3825, 0.4429, 0.7465], ["Nb", 0.1506, 0.5483, 0.7176], ["O", 0.5267, 0.9199, 0.9198], ["Nb", 0.5812, 0.8961, 0.6187], ["O", 0.6697, 0.5581, 0.7309], ["Tb", 0.5168, 0.181, 0.6222], ["O", 0.2263, 0.9053, 0.9239], ["O", 0.9461, 0.8693, 0.7891], ["O", 0.8013, 0.1527, 0.9667], ["Nb", 0.2468, 0.775, 0.6182], ["O", 0.6079, 0.7326, 0.7502], ["O", 0.8653, 0.1817, 0.5948], ["O", 0.3457, 0.1857, 0.5958], ["O", 0.9933, 0.5877, 0.9044], ["O", 0.1856, 0.82, 0.9672], ["Nb", 0.2488, 0.522, 0.828], ["O", 0.2869, 0.697, 0.9126], ["O", 0.7406, 0.5213, 0.683], ["Nb", 0.0536, 0.6257, 0.7789], ["O", 0.3288, 0.4638, 0.7999], ["O", 0.9851, 0.2069, 0.6548], ["O", 0.0861, 0.3834, 0.9112], ["O", 0.4839, 0.4875, 0.5933], ["Nb", 0.9604, 0.2913, 0.9408], ["Nb", 0.8116, 0.7834, 0.6183], ["Nb", 0.4996, 0.5977, 0.7268], ["O", 0.2102, 0.2019, 0.6384], ["O", 0.3066, 0.1791, 0.7631], ["O", 0.8075, 0.2884, 0.9239], ["O", 0.6402, 0.6994, 0.6402], ["O", 0.6886, 0.8791, 0.8654], ["O", 0.6722, 0.856, 0.9626], ["O", 0.1201, 0.901, 0.8274], ["Nb", 0.4685, 0.3453, 0.9463], ["O", 0.0957, 0.2902, 0.9646], ["Nb", 0.6812, 0.9977, 0.9422], ["O", 0.9564, 0.9466, 0.5931], ["Nb", 0.2241, 0.2348, 0.8474], ["O", 0.9527, 0.8595, 0.6412], ["O", 0.8475, 0.0665, 0.9214], ["Nb", 0.616, 0.5372, 0.6602], ["O", 0.5718, 0.4364, 0.7844], ["O", 0.9437, 0.8387, 0.9146], ["O", 0.6, 0.4081, 0.9138], ["O", 0.3403, 0.7059, 0.9636], ["Nb", 0.3851, 0.35, 0.7802], ["Nb", 0.0508, 0.854, 0.9435], ["O", 0.595, 0.5702, 0.8711], ["O", 0.6866, 0.3491, 0.5958], ["Nb", 0.6292, 0.7173, 0.8474], ["O", 0.8435, 0.3511, 0.6368], ["O", 0.2468, 0.2442, 0.6915], ["O", 0.3189, 0.4613, 0.6455], ["O", 0.1924, 0.3399, 0.5931], ["O", 0.898, 0.6816, 0.9615], ["O", 0.526, 0.5689, 0.6891], ["O", 0.0414, 0.9853, 0.9643], ["O", 0.3163, 0.4136, 0.8673], ["O", 0.843, 0.6643, 0.5918], ["O", 0.3963, 0.2375, 0.8648], ["Tb", 0.8136, 0.4819, 0.9333], ["Tb", 0.144, 0.0037, 0.6193], ["O", 0.6423, 0.0849, 0.6375], ["O", 0.7731, 0.9644, 0.6317], ["O", 0.1168, 0.4043, 0.6948], ["O", 0.4796, 0.4918, 0.9647], ["O", 0.7847, 0.5926, 0.6355], ["Nb", 0.1347, 0.5576, 0.8957], ["O", 0.1671, 0.5643, 0.8593], ["O", 0.7113, 0.714, 0.8144], ["O", 0.3527, 0.1832, 0.9644]]}, "definitions": "The barrier for holes is the channel's valence edge less the insulator's, and that for electrons is the insulator's conduction edge less the channel's. By our own rule, the glass's valence edge passes over one filled level for every 20 anions, which in oxides usually puts it 0.2 to 0.7 eV under the highest, and with nitrogen can put it further. Its conduction edge passes over up to as many empty levels that are spread over fewer than ten atoms.", "run_times": ["r²SCAN and HSE06 on the channel's crystal in our DFT code (4 atoms): 11 s on 16 vCPUs (Intel Xeon).", "melt, quench and vibrations of the glass with PET-MAD, 6 runs (99 atoms): 1,845 to 5,361 s each on 4 vCPUs (AMD EPYC).", "r²SCAN relaxation of the glass in our DFT code, 6 runs (99 atoms): 273 to 1,030 s each on 16 vCPUs (AMD EPYC, Intel Xeon).", "levels of the glass in our DFT code, once with HSE06 and twice with dielectric-dependent PBE0, 6 runs (99 atoms): 275 to 1,331 s each on 16 vCPUs (AMD EPYC, Intel Xeon).", "melt and quench of the insulator on the channel with PET-MAD, 10 runs (276 atoms): 1,128 to 3,268 s each on 16 vCPUs (AMD EPYC, Intel Xeon).", "r²SCAN relaxation of the stack in our DFT code, 10 runs (366 atoms): 390 to 1,088 s each on 16 vCPUs (AMD EPYC, Intel Xeon)."]}